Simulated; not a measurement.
{"material": "amorphous Ge₂₂Se₇₈", "family": "infrared chalcogenide glasses", "design": {"base": "Se", "second": "Ge", "second_percent": 22, "third": null, "third_percent": 0, "fourth": null, "fourth_percent": 0}, "nominal_atomic_percent": {"Ge": 22.0, "Se": 78.0}, "method": "One cell of this glass, which learned potentials quenched from the melt and DFT then relaxed. One cell's values scatter about the glass's. The melts were cooled under a load, which was chosen to bring six trial glasses near their measured densities. So fast a quench leaves more disorder than a real glass has, and the composition may really crystallise or unmix. VASP then calculated the cells in r²SCAN+rVV10 at one k-point, without spin. A learned potential proposes how the ions follow a strain or a field, and directions in which it slides are pinned. That can leave one cell's modulus a fifth too high. The moduli are Voigt's averages, an upper bound. Neighbours are counted within 0.4 Å of the sum of their covalent radii but not across four-membered rings, and their means are over the atoms. The mean bond length averages each kind of bond's median. The formation energy is from the elements' crystals and molecules, with no correction. The electrons' responses are plain r²SCAN's. The spectrum is of independent electrons on a finer mesh, with the empty bands raised by HSE06's shift. Tauc's line is fitted where α is 100,000 to 400,000 per cm. The index is at 1550 nm, from that spectrum alone. The index leaves out the defects' absorption, below the Tauc gap or under 0.25 eV in r²SCAN. A nearly gapless cell's index can be a fifth from the others'.", "check_against_measurements": {"summary": "Against measurements on chalcogenide films and glasses, this method's mean error, and its root-mean-square error in a change, were: density 3% low and 4% (32 cases, and 1 with no value); Young's modulus 14% low and 20% (32 cases); index 7% high and 11% (18 cases); dielectric constant κ 4% high and 24% (8 cases, and 2 with no value); Tauc gap 22% low and 29% (27 cases). Over amorphous materials of all sorts, they were 1% high and 2% for 50 bond lengths, and 1% high and 13% for 53 coordination numbers. Between like materials the Tauc gap did no better than predicting no change. There were too few cases to judge dielectric constant κ. No formation energy or thermal conductivity was compared.", "properties": {"density": {"bar": "met", "least_change_taken_as_resolved": "10%"}, "Young's modulus": {"bar": "missed, with an error in a change of 20%, against a bar of 13% and 44% for predicting no change", "least_change_taken_as_resolved": "22%"}, "refractive index": {"bar": "missed, with an error in a change of 11%, against a bar of 3.5% and 22% for predicting no change", "least_change_taken_as_resolved": "13%"}, "mean bond length": {"bar": "missed, with an error in a change of 2.7% among films, against a bar of 2% and 22% for predicting no change", "least_change_taken_as_resolved": "4%"}, "mean coordination number": {"bar": "missed, with an error in a change of 13% (15% among films), against a bar of 10% and 69% for predicting no change", "least_change_taken_as_resolved": "17%"}}, "failed": {"Tauc gap, between like materials": "an error in a change of 29%, against a bar of 9% and 24% for predicting no change"}}, "atoms_in_the_cell": {"Ge": 22, "Se": 78}, "density_g_per_cm3": 4.205, "youngs_modulus_gpa": 15.491, "mean_coordination": 2.44, "mean_bond_length_angstrom": 2.376, "formation_energy_ev_per_atom": -0.117, "bulk_modulus_gpa": 11.591, "shear_modulus_gpa": 6.064, "failures": [], "structure_from_the_learned_potential": {"cubic_cell_side_angstrom": 14.478, "positions_angstrom": {"Ge": [[5.49, 12.797, 8.498], [11.446, 13.474, 0.914], [11.775, 7.325, 12.734], [5.092, 4.537, 8.967], [1.817, 6.797, 3.542], [9.131, 9.197, 11.749], [8.911, 12.479, 3.695], [13.952, 1.538, 1.325], [8.749, 8.654, 6.2], [14.334, 0.743, 7.555], [11.026, 2.441, 14.001], [3.142, 6.538, 11.29], [12.199, 10.132, 5.983], [12.211, 10.935, 12.784], [14.077, 7.816, 6.419], [6.281, 10.349, 10.122], [3.566, 0.376, 12.529], [3.726, 4.455, 5.51], [5.925, 13.845, 4.863], [3.338, 7.423, 0.244], [0.245, 3.681, 4.257], [3.227, 1.048, 8.96]], "Se": [[3.177, 8.499, 12.611], [4.128, 11.291, 9.764], [0.421, 12.396, 5.394], [1.247, 11.495, 12.332], [9.945, 14.308, 2.586], [1.215, 2.051, 2.884], [6.947, 14.11, 13.665], [9.942, 10.373, 3.213], [14.398, 6.944, 9.744], [1.639, 10.866, 0.076], [2.679, 13.063, 2.839], [1.9, 8.448, 1.839], [13.745, 12.732, 12.431], [12.682, 5.532, 14.013], [12.495, 8.156, 4.693], [7.255, 3.549, 8.547], [7.819, 0.533, 5.653], [3.785, 5.481, 3.383], [8.32, 8.844, 3.86], [8.607, 2.081, 11.646], [11.911, 2.714, 1.722], [6.346, 8.266, 8.93], [7.17, 4.505, 3.302], [2.846, 5.086, 14.474], [5.168, 13.06, 12.517], [6.033, 0.492, 1.112], [5.115, 2.63, 0.381], [9.606, 6.538, 6.916], [6.65, 6.049, 0.035], [2.083, 0.192, 14.366], [10.999, 11.22, 0.351], [1.552, 3.956, 6.224], [5.52, 7.87, 1.086], [3.036, 3.38, 9.358], [4.799, 2.419, 12.569], [8.595, 4.095, 10.349], [2.133, 0.304, 6.989], [13.625, 5.914, 7.8], [10.628, 10.891, 10.995], [6.517, 9.174, 6.781], [6.591, 12.37, 3.109], [9.101, 7.528, 10.02], [10.98, 0.15, 13.349], [13.517, 8.938, 12.855], [5.396, 2.77, 5.452], [2.046, 0.052, 10.733], [13.757, 9.756, 7.727], [10.103, 10.403, 7.078], [3.544, 11.968, 0.988], [12.049, 14.38, 10.154], [8.729, 3.107, 13.754], [7.633, 12.063, 9.207], [13.936, 2.611, 8.986], [1.984, 11.19, 4.196], [1.849, 7.958, 5.617], [12.441, 3.717, 12.542], [9.115, 3.737, 4.329], [11.676, 1.961, 9.123], [12.732, 11.998, 4.586], [8.964, 12.955, 6.041], [12.95, 0.861, 5.596], [9.803, 8.137, 13.748], [0.439, 1.816, 13.645], [13.658, 13.693, 1.719], [8.339, 5.675, 1.529], [5.528, 0.608, 9.018], [6.925, 9.859, 12.337], [13.419, 13.252, 8.574], [14.275, 5.67, 3.065], [11.299, 6.636, 10.518], [5.389, 5.796, 10.985], [10.324, 5.684, 4.849], [4.471, 1.075, 4.029], [12.638, 3.143, 5.283], [1.645, 5.122, 12.464], [4.776, 12.346, 6.303], [4.836, 5.918, 7.019], [2.258, 7.144, 9.197]]}}, "structure_relaxed_by_dft": {"cubic_cell_side_angstrom": 14.523, "positions_angstrom": {"Ge": [[5.464, 12.758, 8.487], [11.429, 13.611, 0.941], [11.832, 7.401, 12.814], [5.184, 4.458, 8.995], [1.927, 6.885, 3.581], [9.178, 9.278, 11.831], [8.882, 12.435, 3.681], [13.955, 1.603, 1.313], [8.726, 8.636, 6.223], [14.384, 0.782, 7.631], [10.992, 2.538, 14.064], [3.227, 6.398, 11.337], [12.218, 10.126, 5.927], [12.284, 10.984, 12.904], [14.125, 7.824, 6.381], [6.304, 10.357, 10.195], [3.509, 0.418, 12.551], [3.852, 4.472, 5.51], [5.908, 13.862, 4.869], [3.315, 7.394, 0.227], [0.327, 3.714, 4.252], [3.228, 1.019, 8.978]], "Se": [[3.183, 8.412, 12.608], [4.131, 11.236, 9.775], [0.332, 12.409, 5.451], [1.279, 11.57, 12.381], [9.97, 14.32, 2.7], [1.212, 2.048, 2.864], [6.933, 14.164, 13.644], [9.811, 10.284, 3.112], [0.07, 7.1, 9.678], [1.791, 10.941, 0.049], [2.54, 13.207, 2.85], [1.946, 8.515, 1.843], [13.807, 12.781, 12.494], [12.819, 5.568, 13.981], [12.561, 8.171, 4.618], [7.331, 3.409, 8.59], [7.823, 0.45, 5.679], [3.989, 5.694, 3.478], [8.172, 8.836, 3.916], [8.541, 2.156, 11.764], [11.916, 2.785, 1.739], [6.389, 8.262, 9.028], [7.156, 4.403, 3.195], [2.894, 5.05, 0.023], [5.072, 13.111, 12.596], [6.116, 0.467, 1.105], [5.079, 2.584, 0.386], [9.574, 6.513, 6.917], [6.687, 6.117, 14.51], [1.99, 0.225, 14.382], [10.999, 11.352, 0.374], [1.674, 3.926, 6.193], [5.477, 7.853, 1.103], [3.077, 3.362, 9.342], [4.821, 2.408, 12.616], [8.689, 4.084, 10.325], [2.114, 0.291, 7.008], [13.772, 5.944, 7.829], [10.715, 10.952, 11.097], [6.521, 9.187, 6.872], [6.56, 12.396, 3.09], [9.195, 7.598, 10.117], [10.892, 0.235, 13.44], [13.587, 8.991, 13.068], [5.485, 2.744, 5.434], [2.019, 0.023, 10.725], [13.747, 9.741, 7.71], [10.118, 10.374, 7.04], [3.566, 12.214, 1.012], [11.992, 14.424, 10.146], [8.695, 3.24, 13.83], [7.624, 12.058, 9.218], [14.028, 2.604, 9.132], [1.91, 11.295, 4.182], [1.866, 8.067, 5.638], [12.395, 3.769, 12.534], [9.091, 3.73, 4.306], [11.747, 2.014, 9.222], [12.688, 12.05, 4.596], [8.948, 12.876, 6.036], [13.015, 0.938, 5.667], [9.848, 8.199, 13.828], [0.349, 1.859, 13.648], [13.649, 13.805, 1.733], [8.338, 5.73, 1.529], [5.524, 0.527, 9.008], [6.954, 9.891, 12.422], [13.418, 13.316, 8.578], [14.442, 5.727, 3.076], [11.459, 6.93, 10.519], [5.502, 5.705, 11.023], [10.284, 5.687, 4.831], [4.448, 1.061, 4.059], [12.77, 3.229, 5.326], [1.752, 4.956, 12.5], [4.756, 12.322, 6.287], [4.963, 5.885, 7.064], [2.411, 6.98, 9.2]]}}, "run_times": ["melt and quench on a learned NEP in LAMMPS, and an anneal on PET-MAD-S 1.6, 6 runs (100 atoms): 655 to 1,110 s each on 4 vCPUs (AMD EPYC, Intel Xeon).", "r²SCAN+rVV10 relaxation in VASP, 6 runs (100 atoms): 579 to 5,581 s each on 16 vCPUs (AMD EPYC, Intel Xeon).", "r²SCAN response to a field in VASP, 4 runs (100 atoms): 1,027 to 1,499 s each on 16 vCPUs (AMD EPYC, Intel Xeon).", "r²SCAN+rVV10 force constants in VASP, 4 runs (100 atoms): 448 to 564 s each on 16 vCPUs (Intel Xeon).", "r²SCAN+rVV10 elastic constants in VASP, 5 runs (100 atoms): 646 to 881 s each on 16 vCPUs (AMD EPYC, Intel Xeon).", "HSE06 levels in VASP, 4 runs (100 atoms): 151 to 216 s each on 16 vCPUs (AMD EPYC, Intel Xeon).", "r²SCAN optical spectrum in VASP, 4 runs (100 atoms): 406 to 620 s each on 16 vCPUs (AMD EPYC, Intel Xeon)."]}